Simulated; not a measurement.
{"formula": "MgSn(BO3)2", "space_group": "R-3", "property": "point defect", "of": {"defect": "Mg vacancy"}, "method": {"name": "DD-RSH-CAM supercell at one k-point, with the atoms held where r²SCAN left them after a search in PBEsol, and corrected for its size", "program": "VASP 6.6.1, with our DFT code for the band gap and the permittivities, and pydefect 0.10.1 for the correction", "known_error": "This sort of defect wasn't checked systematically, but donors' levels deeper than 0.1 eV were 0.4 eV from measured ones on average, and anion vacancies' 0.2 eV."}, "notes": ["Charges from +2 to −2 were calculated, in a supercell of 110 atoms whose images lie 10.3 Å apart. There, at one mean-value k-point, away from Γ, VASP relaxed 30 defect structures with PBEsol, and then, with r²SCAN, the best at each charge that the defect held. A relaxation stops, often at its first step in the second functional, once it is predicted to gain under 4 meV more in the first or 8 meV in the second, and that gain is counted. One that runs out of steps may have up to 50 meV left. The size correction (after Kumagai and Oba) uses a static permittivity of 7.4 to 8.4 by axis.", "VASP then ran DD-RSH-CAM on three of the defect's structures and on the perfect cell, with the atoms held. Those are the states that were stable in r²SCAN or might become so, and the hybrid hasn't tested any other charge. The valence-band top is the perfect cell's highest level, moved by r²SCAN's step from its k-point to the true top, and the gap of 7.9 eV is DD-RSH-CAM's by our DFT code. These values leave out spin–orbit coupling, which hardly changes the ground state's gap. DD-RSH-CAM's share of exact exchange falls from 100% at short range to 32% at long range, which is the inverse of the crystal's electronic permittivity, and is half way between at 0.3 Å.", "In our tests on nine oxides of Zn, Cd or main-group metals, DD-RSH-CAM's gap was always wider than the measured one, by 0.7 eV on average. So this gap may be too wide, and levels may lie nearer one edge or both than is given.", "The remaining notes are on the crystal's structure and ground state.", "The gap in r²SCAN is typically 20 to 30% too narrow, by our tests."], "caution": "Some of these results are doubtful; see the notes after them.", "values": {"host_band_gap_eV": 7.85, "stable_charges": [0, -1, -2], "further_charges_may_be_stable": true, "transition_levels": [{"charges": "0/-1", "above_valence_band_eV": null, "below_conduction_band_eV": null}, {"charges": "-1/-2", "above_valence_band_eV": 3.08, "below_conduction_band_eV": 4.77}]}, "structure": {"cell": {"a": 4.715, "c": 14.937}, "sites": [["Mg", "3a", 0, 0, 0], ["Sn", "3b", 0, 0, 0.5], ["B", "6c", 0, 0, 0.248], ["O", "18f", 0.0024, 0.2932, 0.2485]], "relaxed_in": "r²SCAN", "starting_structure": "a calculated one from the Materials Project"}, "ground_state": {"method": "r²SCAN", "program": "our DFT code", "energy_above_hull_meV_per_atom": 0, "magnetic_order": "none"}, "notes_on_the_results": {"notes": ["As the Fermi level rises through the gap, the defect's charge goes from 0 to −1, then −2. (0/−1) isn't settled: at a charge of 0, a further hole may well be held like the one before it, but this method can't show by how much. (−1/−2) lies 3.08 eV above the valence-band top and 4.77 eV below the conduction-band bottom. It isn't known whether the defect can turn positive.", "Counting from the valence-band top, the study from r²SCAN's energies, in HSE06's gap of 5.8 eV, has (0/−1) not settled; (−1/−2) at 2.25 eV. That puts (−1/−2) 3.59 eV below HSE06's conduction-band bottom. That study's energy at a charge of −1 isn't plain r²SCAN's, whose self-interaction tends to spread a carrier. The trapped hole's energy is taken from its orbital, as calculated in the same structure without that carrier.", "At a charge of −2, its 6 nearest O (at first 2.11 Å away) move about 0.1 Å outwards. At a charge of −1, with one unpaired electron and 79% of the atoms' spin on one O, its 6 nearest O (at first 2.11 Å away) move about 0.1 Å outwards.", "At a charge of −1, DD-RSH-CAM leaves a force of 1.4 eV/Å, net of any in the perfect cell, on an atom, so that state might gain up to some tenths of an eV by relaxing. With self-interaction taken out, the study in r²SCAN traps a hole 2.25 eV from the valence-band top, at a charge of −1. Methods can differ by half an eV or more on such a carrier, even on one structure.", "At a charge of +2 at least one starting structure didn't settle, or rearranged the whole cell, and is left out. At a charge of 0 or above, the vacancy's holes can bond the anions around it in many ways. So further starting structures brought those anions together, or moved one towards the empty site. The most promising new structures, if any, were also relaxed in r²SCAN, and count where it finds them clearly lower. A still lower one isn't ruled out."]}, "run_times": {"this_property": ["Our DFT code, r²SCAN DFPT permittivity and Born charges with their ground state (10 atoms, 100 k-points, further k-points of its own for the field's response): 7 s on 16 vCPUs (AMD EPYC).", "Our DFT code, RPA@r²SCAN dielectric matrix at one q-point with its ground state (10 atoms, 9 k-points, 860 empty bands, 150 eV screening cutoff): 9 s on 4 vCPUs (AMD EPYC).", "Our DFT code, DD-RSH-CAM single point (10 atoms, 4×4×4 k-mesh): 15 s on 16 vCPUs (AMD EPYC).", "Our DFT code, DD-RSH-CAM's screened stand-in single point with band energies (10 atoms, 4×4×4 k-mesh, bands at 1 k-point): 15 s on 16 vCPUs (AMD EPYC).", "Our DFT code, r²SCAN single point (10 atoms, 100 k-points): 6 s on 4 vCPUs (AMD EPYC).", "Our DFT code, HSE06 single point with band energies (10 atoms, 4×4×4 k-mesh, bands at 1 k-point): 15 s on 16 vCPUs (AMD EPYC).", "Our DFT code, r²SCAN single point with band energies (10 atoms, 200 k-points, bands at 4 k-points): 8 s on 4 vCPUs (AMD EPYC).", "Our DFT code, r²SCAN DFPT Γ-point phonons, permittivity and Born charges with their ground state (10 atoms, 100 k-points, further k-points of its own for the field's response): 16 s on 16 vCPUs (AMD EPYC).", "pydefect, finite-size charge corrections, 38 runs: 2 to 15 s each on 4 vCPUs, summing to 2.3 min.", "Its runs, timed or not, include those on the perfect crystal, and the semilocal search for the defect's structures."]}}